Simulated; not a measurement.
{"reaction": "[Hf(OH)₄(H₂O)₂] + C₂H₂O₄ ⇌ [Hf(C₂O₄)(OH)₂(H₂O)₃] + H₂O", "what": "Exchange of hydroxide, oxide or water for C₂H₂O₄, to give Hf(IV) with 1 × oxalate, at a net charge of 0", "ligand": {"name": "oxalate", "as_a_neutral_molecule": "C₂H₂O₄", "SMILES_without_its_movable_protons,_and_with_its_donors_numbered": "[O-:1]C(=[O:2])C([O-:3])=[O:4]"}, "about": "An equilibrium in water at 25 °C and infinite dilution, of the sort that decides what wet etches, cleans and polishes dissolve and keep in solution. A complex here has one central atom, and is given in its lowest form found, with whatever number of bound waters that has. Ions and ligands are crossed to fill series, so many of these species would really precipitate, polymerise or react further, or form too slowly to be seen, and none of that is considered.", "series": ["Exchange of hydroxide, oxide or water for C₂H₂O₄, to give M(IV) with 1 × oxalate, at a net charge of 0", "Exchange of hydroxide, oxide or water for L, with a charge of 0, to give Hf(IV) with 1 × L, at a net charge of 0", "Exchange of hydroxide, oxide or water for C₂H₂O₄, to give Hf(IV) with n × oxalate, at a net charge of 0", "Exchange of hydroxide, oxide or water for C₂H₂O₄, to give Hf(IV) with 1 × oxalate, at a net charge of q"], "method": {"solvent": "There are two models of the water, both inside a continuum. The fuller one gives each solute 12 explicit outer waters, beyond any that are bound to its centre. The other has no outer waters. The continuum has no hydrogen bonds, and hydrates small or highly charged ions too weakly, so without outer waters a reaction that neutralises charge is often too favourable by many powers of ten.", "structures": "The learned potential OrbMol-v2, with a cheap continuum and corrections from DFT, searched the number of bound waters, the donors, the protons' places, the shape and the conformation. The lowest forms were then relaxed in B3LYP-D4 by PySCF, in C-PCM water with SMD's radii, with def2-SVP on H to F, def2-TZVP on heavier atoms (less the main groups' f functions), and diffuse functions on N, chalcogens and halogens. They were ranked by their free energy in ωB97M-V, the main method, less 8 kJ/mol for each bound water, which is our estimate of its gain from outer waters. The lowest was given outer waters, as were any close second and any likely form with one or two more bound waters, which may last only among outer ones. The lowest of those was then taken, by that method and the potential's vibrations, or by DFT's own where those were in doubt. It's used in every method. The model with no outer waters uses the form from which that cluster was begun, which needn't be its own lowest. Except under its clusters, a species is described below as it is with no outer waters.", "outer_waters": "The learned potential searched about 250 arrangements of the outer waters on that form, and B3LYP-D4 relaxed the whole of the likeliest cluster in which the solute keeps its protons and ligands. Its vibrations are from one-sided differences of DFT's forces, less the potential's estimate of their anharmonic error. A solute X has the chemical potential of X(H₂O)₁₂, less that of (H₂O)₁₂ at a twelfth of the liquid's concentration. One minimum so stands for the liquid's many arrangements. Bound waters may come off as it relaxes, which leaves more than 12 outer ones, and those further ones are subtracted at water's own chemical potential. The solute's conformation isn't searched again among the waters, so it may keep an inner hydrogen bond that they would really open. A free ligand, or an ion with only water's ligands, usually has the mean of two or three independent searches. Any CCSD(T) value with outer waters is ωB97M-V's, plus what CCSD(T) changes in the reaction without them, in which each proton is for this counted as H₃O⁺ less H₂O. There is none if a species has another form among the waters.", "free_energies": "All methods share the terms for nuclear motion: a rigid rotor with B3LYP-D4's unscaled harmonic vibrations, from differences of its forces, with Grimme's free-rotor entropy for modes under about 100 cm⁻¹. Small imaginary wavenumbers, which waters' nearly free turns often give, count as real. The terms include the spin's multiplicity and the symmetry number, which for a complex and its clusters is that of its donors on the nearest ideal polyhedron, halved if it's chiral and its ligand isn't. A linear complex has the whole molecule's, if that is larger. Other forms, conformers and orbital degeneracy aren't counted. Solutes are at 1 mol/L, and water is the pure liquid.", "stand_ins": "So it searched again, with a closed-shell element standing in for the centre, for the outer waters of [Hf(OH)₄(H₂O)₂], and for the outer waters of [Hf(C₂O₄)(OH)₂(H₂O)₃]. DFT relaxed both results with the real element, and the second was taken if it was clearly lower or a new form.", "energies": "Final energies are single points by PySCF, in the def2-TZVPD basis with density fitting, in SMD's continuum of water at 25 °C, with SMD18's radii for Br and I and at least 2 Å for each metal. Elements past Kr have def2's scalar-relativistic core potentials, and there is no other relativity, no spin–orbit coupling and no counterpoise correction. The second continuum is C-PCM, with 1.2 times the van der Waals radii (1.32 Å for H, and at least 2.4 Å for metals) and no surface tensions. The values in a vacuum are on the same structures. There most ions with two or more negative charges don't bind their last electrons, which only the basis holds in. CCSD(T) is a composite estimate of its basis limit in a vacuum, with ωB97M-V's solvation energy added: Hartree–Fock in quadruple zeta, MP2's correlation extrapolated from triple and quadruple zeta (both by PySCF), and Psi4's DLPNO-CCSD(T) less its local MP2 in triple zeta, with its normal cut-offs, but for a tight one on pairs and looser ones on triples. The bases are jun-cc-pV(n+d)Z for H, B to F and Al to Cl, cc-pwCVnZ for the d block, and aug-cc-pwCVnZ less its highest diffuse shell for the heavier p block, with core potentials from Cu on. The d block's outer cores and the heavier p block's d shells are correlated, and other cores are frozen. On 14 small reactions of ours, the local approximation was 0.014 eV (0.6% of their mean size) from canonical CCSD(T) on average, and at most 0.04 eV (3%), and bound every complex a little too weakly.", "water": "With outer waters, a water molecule's chemical potential is the step from (H₂O)₁₂ to (H₂O)₁₃, by the means of about 16 searches of each. Without them, it's that of one molecule in the continuum, at 55.34 mol/L.", "properties": "Charges, spins and Wiberg's bond orders are of ωB97M-V's orbitals in SMD, in intrinsic atomic orbitals that are built on the free atoms' Hartree–Fock orbitals. The frontier levels are that calculation's too, where the lowest empty one is often a diffuse state, and the dipole is about the centre of mass.", "tests": "Of 464 species that were searched again with twice the starts, 13 came out over 14 kJ/mol lower with outer waters, which is 2.5 powers of ten in a constant, and 13 as much higher. The largest fall was 25 kJ/mol. Of 925 searches of outer waters on ions that had several, 1 ended over 25 kJ/mol above their middle one, or the lower of two. Such a stray is left out, but wouldn't be noticed in a complex with a ligand, which nearly always has only one. In 189 reactions with no outer waters, ωB97M-V/def2-QZVPPD was 2.9 kJ/mol from the main method on average (4.2% of their free energies' mean size). In 189 reactions with no outer waters, ωB97M-V by Psi4 was 0.9 kJ/mol from the main method on average (1.3% of their free energies' mean size).", "runs": "The runs below include those on rival forms, whose warnings needn't apply to the forms that are used."}, "results": [{"model": "with 12 outer waters", "equation": "[Hf(OH)₄(H₂O)₂] + C₂H₂O₄ ⇌ [Hf(C₂O₄)(OH)₂(H₂O)₃] + H₂O", "known_error": "We found too few measured constants of this sort to check it. As a rough guide, this is the check of our binding constants. Against 553 binding constants that were measured, or follow from measured constants, ωB97M-V's values with 12 outer waters were 2.5 powers of ten off on average (50% of their mean size), with a mean error of +1.8.", "scatter": "Independent searches of one solute's outer waters scatter by about 6 kJ/mol, which here is a standard deviation of about 1.3 in the value.", "log₁₀ K of exchange": {"ωB97M-V": 15.7, "PBE0-D3(BJ)": 14.7, "r²SCAN-D4": 14.6, "CCSD(T)": 15.6}, "agreement": "The 4 methods agree in sign, and span 1.1, or 7% of ωB97M-V's value. They share the structures and the model of the water, whose errors aren't in that spread."}, {"model": "with no outer waters", "equation": "[Hf(OH)₄(H₂O)₂] + C₂H₂O₄ ⇌ [Hf(C₂O₄)(OH)₂(H₂O)₃] + H₂O", "known_error": "We found too few measured constants of this sort to check it. As a rough guide, this is the check of our binding constants. Against 553 binding constants that were measured, or follow from measured constants, ωB97M-V's values with no outer waters were 9.3 powers of ten off on average (185% of their mean size), with a mean error of +9.3.", "log₁₀ K of exchange": {"ωB97M-V": 15.4, "PBE0-D3(BJ)": 14.5, "r²SCAN-D4": 14.9, "LC-ωPBE-D3(BJ)": 15.2, "CCSD(T)": 15.2}, "agreement": "The 5 methods agree in sign, and span 0.9, or 6% of ωB97M-V's value. They share the structures and the model of the water, whose errors aren't in that spread.", "in_another_continuum": {"ωB97M-V in C-PCM": 13.8}}], "free_energy's_parts_kJ_per_mol": {"ωB97M-V energy in a vacuum": -52.6, "ωB97M-V SMD solvation": -61.7, "B3LYP-D4 nuclear motion, with spin and symmetry": 26.7, "total with no outer waters": -87.7, "ωB97M-V change to the model with outer waters": -2.1, "total with 12 outer waters": -89.8}, "second_search": {"about": "The species were searched again, with twice the starts and other random numbers, and their outer waters once more. The record's other values are the first search's.", "equation": "[Hf(OH)₄(H₂O)₂] + C₂H₂O₄ ⇌ [Hf(C₂O₄)(OH)₂(H₂O)₃] + H₂O", "ωB97M-V's log₁₀ K of exchange": {"with 12 outer waters": 13.3, "with no outer waters": 14.8}, "ωB97M-V_free_energy_above_the_first_search's_form_with_no_outer_waters_kJ_per_mol": {"[Hf(OH)₄(H₂O)₂]": -3.9, "C₂H₂O₄": -0.1, "[Hf(C₂O₄)(OH)₂(H₂O)₃]": -0.9}}, "species": [{"species": "[Hf(OH)₄(H₂O)₂]", "spin": "singlet", "coordination_number": 6, "shape": "distorted octahedral", "opposite_each_other": ["H₂O and OH", "H₂O and OH", "OH and OH"], "bonds_to_the_centre": [{"donor": "OH", "B3LYP-D4_lengths_Å": [2.021, 2.024, 2.038, 2.04], "ωB97M-V_bond_orders": [0.82, 0.81, 0.76, 0.76]}, {"donor": "H₂O", "B3LYP-D4_lengths_Å": [2.356, 2.368], "ωB97M-V_bond_orders": [0.29, 0.28]}], "ωB97M-V_charges_e": {"Hf": 1.69, "H₂O, on average": 0.17, "OH, on average": -0.51}, "most_positive_proton": {"on": "O", "ωB97M-V_charge_e": 0.435, "B3LYP-D4_bond_length_Å": 0.971}, "ωB97M-V_levels_eV": {"highest filled": -10.552, "lowest empty": 0.599}, "ωB97M-V_dipole_D": 15.72, "ωB97M-V_SMD_solvation_energy_kJ_per_mol": -217.2, "CCSD_T1_diagnostic": 0.015, "B3LYP-D4_zero_point_energy_kJ_per_mol": 253.5, "symmetry_number": 2, "searched": {"relaxations by the learned potential": 264, "constitutions ranked by DFT": 9, "forms that DFT began to relax": 6}, "other_forms": [{"form": "[Hf(OH)₄(H₂O)]", "spin": "singlet", "shape": "trigonal bipyramidal", "donors": {"OH": 4, "H₂O": 1}, "free_energy_above_it_with_no_outer_waters_kJ_per_mol": {"ωB97M-V": 10.7, "PBE0-D3(BJ)": 4.7, "r²SCAN-D4": 11.2, "LC-ωPBE-D3(BJ)": 7.1}}], "its_clusters_with_outer_waters": [{"hydrogen_bonds_given_to_the_outer_waters": 7, "hydrogen_bonds_taken_from_them": 5, "ωB97M-V_charge_on_them_e": 0.03, "B3LYP-D4_bonds_to_the_centre_Å": {"OH": [1.998, 2.036, 2.067, 2.097], "H₂O": [2.283, 2.369]}, "ωB97M-V_chemical_potential_less_that_with_no_outer_waters_kJ_per_mol": -18.2}, {"hydrogen_bonds_given_to_the_outer_waters": 8, "hydrogen_bonds_taken_from_them": 5, "ωB97M-V_charge_on_them_e": 0.0, "B3LYP-D4_bonds_to_the_centre_Å": {"OH": [2.013, 2.021, 2.071, 2.114], "H₂O": [2.293, 2.334]}, "ωB97M-V_chemical_potential_less_that_with_no_outer_waters_kJ_per_mol": -17.4}, {"hydrogen_bonds_given_to_the_outer_waters": 6, "hydrogen_bonds_taken_from_them": 4, "ωB97M-V_charge_on_them_e": 0.13, "B3LYP-D4_bonds_to_the_centre_Å": {"OH": [2.0, 2.057, 2.061, 2.087], "H₂O": [2.28, 2.326]}, "ωB97M-V_chemical_potential_less_that_with_no_outer_waters_kJ_per_mol": -18.5}]}, {"species": "C₂H₂O₄", "spin": "singlet", "the_ligands'_movable_protons_are_on": {"carboxyl O": 2}, "most_positive_proton": {"on": "O", "ωB97M-V_charge_e": 0.444, "B3LYP-D4_bond_length_Å": 0.978}, "ωB97M-V_most_negative_donor's_charge_e": -0.55, "ωB97M-V_levels_eV": {"highest filled": -10.83, "lowest empty": 0.26}, "ωB97M-V_dipole_D": 4.28, "ωB97M-V_SMD_solvation_energy_kJ_per_mol": -45.9, "CCSD_T1_diagnostic": 0.0162, "B3LYP-D4_zero_point_energy_kJ_per_mol": 126.8, "symmetry_number": 1, "searched": {"relaxations by the learned potential": 176, "constitutions ranked by DFT": 1, "forms that DFT began to relax": 4}, "its_clusters_with_outer_waters": [{"hydrogen_bonds_given_to_the_outer_waters": 2, "hydrogen_bonds_taken_from_them": 3, "ωB97M-V_charge_on_them_e": 0.19, "ωB97M-V_chemical_potential_less_that_with_no_outer_waters_kJ_per_mol": -1.9}, {"hydrogen_bonds_given_to_the_outer_waters": 2, "hydrogen_bonds_taken_from_them": 2, "ωB97M-V_charge_on_them_e": 0.16, "ωB97M-V_chemical_potential_less_that_with_no_outer_waters_kJ_per_mol": -6.9}, {"hydrogen_bonds_given_to_the_outer_waters": 2, "hydrogen_bonds_taken_from_them": 4, "ωB97M-V_charge_on_them_e": 0.23, "ωB97M-V_chemical_potential_less_that_with_no_outer_waters_kJ_per_mol": -8.8}]}, {"species": "[Hf(C₂O₄)(OH)₂(H₂O)₃]", "spin": "singlet", "coordination_number": 7, "shape": "pentagonal bipyramidal", "opposite_each_other": ["H₂O and OH"], "bonds_to_the_centre": [{"donor": "carboxyl O of C₂O₄", "B3LYP-D4_lengths_Å": [2.186, 2.202], "ωB97M-V_bond_orders": [0.47, 0.44]}, {"donor": "OH", "B3LYP-D4_lengths_Å": [1.991, 2.032], "ωB97M-V_bond_orders": [0.89, 0.8]}, {"donor": "H₂O", "B3LYP-D4_lengths_Å": [2.291, 2.299, 2.329], "ωB97M-V_bond_orders": [0.32, 0.34, 0.32]}], "ωB97M-V_charges_e": {"Hf": 1.74, "C₂O₄": -1.39, "H₂O, on average": 0.2, "OH, on average": -0.47}, "most_positive_proton": {"on": "O", "ωB97M-V_charge_e": 0.445, "B3LYP-D4_bond_length_Å": 0.972}, "ωB97M-V_levels_eV": {"highest filled": -9.993, "lowest empty": 0.581}, "ωB97M-V_dipole_D": 24.09, "ωB97M-V_SMD_solvation_energy_kJ_per_mol": -294.0, "CCSD_T1_diagnostic": 0.0161, "B3LYP-D4_zero_point_energy_kJ_per_mol": 326.5, "symmetry_number": 0.5, "searched": {"relaxations by the learned potential": 660, "constitutions ranked by DFT": 75, "forms that DFT began to relax": 11}, "other_forms": [{"form": "[Hf(C₂O₄)(OH)₂(H₂O)₂]", "spin": "singlet", "shape": "octahedral", "donors": {"carboxyl O of C₂O₄": 2, "OH": 2, "H₂O": 2}, "free_energy_above_it_with_no_outer_waters_kJ_per_mol": {"ωB97M-V": -0.4, "PBE0-D3(BJ)": -6.5, "r²SCAN-D4": 1.0, "LC-ωPBE-D3(BJ)": -6.0}}, {"form": "[Hf(C₂O₄)(OH)₂(H₂O)₄]", "spin": "singlet", "shape": "dodecahedral", "donors": {"carboxyl O of C₂O₄": 2, "H₂O": 4, "OH": 2}, "free_energy_above_it_with_no_outer_waters_kJ_per_mol": {"ωB97M-V": 28.7, "PBE0-D3(BJ)": 36.1, "r²SCAN-D4": 27.7, "LC-ωPBE-D3(BJ)": 35.6}}], "B3LYP-D4_harmonic_wavenumbers_cm⁻¹": "30 56 69 92 109 116 126 132 147 175 183 189 199 223 234 236 246 261 265 294 310 329 342 348 356 387 412 490 515 522 537 563 581 590 603 619 784 857 914 1301 1414 1554 1564 1566 1695 1713 3734 3743 3745 3814 3822 3824 3830 3832", "B3LYP-D4_atoms_Å": "Hf 0.000 0.000 0.000; O 0.640 2.055 -0.464; C -0.169 2.916 -0.975; O 0.096 4.082 -1.255; C -1.590 2.326 -1.221; O -1.682 1.089 -0.874; O -2.489 3.011 -1.699; O 2.235 0.308 0.580; O -0.443 0.389 1.902; O 0.862 -0.262 -2.106; O 1.064 -2.006 0.357; O -1.363 -1.480 -0.281; H 0.550 -2.772 0.052; H 0.055 0.989 2.474; H -2.239 -1.224 -0.601; H 1.085 -1.149 -2.433; H 2.569 -0.096 1.397; H 2.456 1.254 0.628; H 1.561 0.335 -2.423; H 1.989 -2.163 0.106", "forms_compared_with_outer_waters": {"about": "Each is from its own search, and as DFT left it. Their free energies are by ωB97M-V and the learned potential's vibrations, and are unsure by about 10 kJ/mol. ", "forms": [{"form": "[Hf(C₂O₄)(OH)₂(H₂O)₃]", "spin": "singlet", "shape": "pentagonal bipyramidal", "donors": {"carboxyl O of C₂O₄": 2, "H₂O": 3, "OH": 2}, "free_energy_kJ_per_mol": 0}, {"form": "[Hf(C₂O₄)(OH)₂(H₂O)₄]", "spin": "singlet", "shape": "dodecahedral", "donors": {"carboxyl O of C₂O₄": 2, "H₂O": 4, "OH": 2}, "free_energy_kJ_per_mol": 15}]}, "its_clusters_with_outer_waters": [{"hydrogen_bonds_given_to_the_outer_waters": 7, "hydrogen_bonds_taken_from_them": 5, "ωB97M-V_charge_on_them_e": 0.22, "B3LYP-D4_bonds_to_the_centre_Å": {"carboxyl O of C₂O₄": [2.196, 2.21], "OH": [2.017, 2.087], "H₂O": [2.206, 2.247, 2.324]}, "ωB97M-V_chemical_potential_less_that_with_no_outer_waters_kJ_per_mol": -35.0}], "the_first_cluster's_B3LYP-D4_atoms_Å": "Hf 0.000 0.000 0.000; O 0.560 2.108 -0.255; C -0.174 2.931 -0.903; O 0.138 4.084 -1.214; C -1.551 2.328 -1.303; O -1.656 1.088 -0.978; O -2.405 3.007 -1.867; O 2.168 0.281 0.790; O -0.557 0.422 1.892; O 0.974 -0.050 -1.979; O 0.997 -1.987 0.327; O -1.504 -1.424 -0.253; H 0.444 -2.751 0.610; H -0.042 1.037 2.449; H -2.379 -1.050 -0.429; H 1.139 -0.921 -2.454; H 2.290 -0.187 1.658; H 2.460 1.211 0.963; H 1.731 0.573 -2.192; H 1.808 -2.325 -0.140; O -0.240 -1.802 3.466; H -0.468 -2.554 2.885; H -0.469 -1.010 2.916; O 2.974 3.881 -1.001; H 2.020 4.086 -1.101; H 3.035 3.544 -0.083; O 3.088 2.731 1.602; H 2.495 2.627 2.385; H 3.988 2.626 1.947; O -1.109 -3.246 -2.249; H -1.263 -2.594 -1.516; H -1.119 -4.113 -1.817; O 6.789 -0.010 0.290; H 6.958 0.924 0.490; H 6.917 -0.467 1.136; O 1.349 -2.402 -3.119; H 2.017 -2.733 -2.480; H 0.493 -2.806 -2.831; O 1.348 1.860 3.530; H 1.751 0.970 3.650; H 1.183 2.200 4.422; O 3.083 1.490 -2.476; H 3.059 2.334 -1.963; H 3.696 0.905 -1.977; O 2.268 -0.754 3.286; H 2.997 -1.249 3.687; H 1.446 -1.296 3.415; O 3.144 -2.832 -1.036; H 3.735 -2.035 -1.001; H 3.664 -3.580 -0.707; O 4.314 -0.417 -0.857; H 5.183 -0.273 -0.413; H 3.626 -0.173 -0.198; O -1.017 -3.529 1.316; H -1.443 -2.834 0.748; H -1.334 -4.385 0.991"}], "run_times": ["a search by a learned potential (OrbMol-v2, with a cheap continuum), with single points by B3LYP-D4 in C-PCM water in PySCF, 3 runs (3 to 18 atoms): 18 to 164 s each on 8 vCPUs (AMD EPYC).", "relaxation of the likeliest forms by B3LYP-D4 in C-PCM water, in PySCF, 6 runs (18 to 23 atoms): 183 to 1,287 s each on 8 vCPUs (AMD EPYC, Intel Xeon).", "a search by a learned potential (OrbMol-v2, with a cheap continuum), with single points and forces by B3LYP-D4 in C-PCM water in PySCF (21 atoms): 214 s on 8 vCPUs (AMD EPYC).", "relaxation of the likeliest forms by B3LYP-D4 in C-PCM water, in PySCF, 3 runs (3 to 8 atoms): 17 to 96 s each on 4 vCPUs (AMD EPYC, Intel Xeon).", "vibrations by B3LYP-D4 in C-PCM water, in PySCF, 5 runs (3 to 12 atoms): 5 to 464 s each on 4 vCPUs (AMD EPYC, Intel Xeon).", "def2-TZVPD single points in PySCF, in four functionals in SMD water, and in ωB97M-V also in C-PCM and a vacuum, 27 runs (3 to 23 atoms): 11 to 976 s each on 4 vCPUs (AMD EPYC, Intel Xeon).", "vibrations by B3LYP-D4 in C-PCM water, in PySCF, 9 runs (15 to 23 atoms): 184 to 1,040 s each on 16 vCPUs (AMD EPYC, Intel Xeon).", "a search for forms with more bound waters by a learned potential (OrbMol-v2, with a cheap continuum), with single points by B3LYP-D4 in C-PCM water in PySCF, 4 runs (21 to 23 atoms): 72 to 101 s each on 8 vCPUs (AMD EPYC).", "a search of outer waters by a learned potential (OrbMol-v2, with a cheap continuum), 11 runs (44 to 59 atoms): 429 to 1,536 s each on 32 vCPUs (AMD EPYC, Intel Xeon).", "relaxation with outer waters by B3LYP-D4 in C-PCM water, in PySCF, 16 runs (44 to 56 atoms): 292 to 1,416 s each on 16 vCPUs (AMD EPYC, Intel Xeon).", "a search of outer waters by a learned potential (OrbMol-v2, with a cheap continuum), with a closed-shell stand-in for the centre, 7 runs (51 to 59 atoms): 645 to 1,470 s each on 32 vCPUs (AMD EPYC, Intel Xeon).", "vibrations with outer waters by B3LYP-D4 in C-PCM water, in PySCF, 18 runs (44 to 56 atoms): 1,124 to 3,045 s each on 32 vCPUs (AMD EPYC, Intel Xeon).", "def2-TZVPD single points in PySCF, in three functionals in SMD water, 8 runs (44 to 51 atoms): 506 to 1,152 s each on 16 vCPUs (AMD EPYC, Intel Xeon).", "a search by a learned potential (OrbMol-v2, with a cheap continuum), with single points by B3LYP-D4 in C-PCM water in PySCF, 4 runs (8 to 26 atoms): 84 to 554 s each on 16 vCPUs (AMD EPYC, Intel Xeon).", "a search by a learned potential (OrbMol-v2, with a cheap continuum), with single points and forces by B3LYP-D4 in C-PCM water in PySCF, 5 runs (21 to 26 atoms): 202 to 829 s each on 16 vCPUs (AMD EPYC, Intel Xeon).", "def2-TZVPD single points in PySCF, in three functionals in SMD water, 3 runs (56 to 59 atoms): 921 to 1,218 s each on 32 vCPUs (AMD EPYC, Intel Xeon).", "relaxation with outer waters by B3LYP-D4 in C-PCM water, in PySCF, 2 runs (59 atoms): 670 to 2,374 s each on 32 vCPUs (AMD EPYC)."]}